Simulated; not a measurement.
{"fragment": "SiH3N(C(CH3)(NCH(CH3)2))(CH(CH3)2)", "formula": "SiC8H20N2", "face": "Cu(111)", "about": "Part of a network of reactions for the thermal atomic layer deposition of Cu on itself. The slab was cut from the crystal at rev-vdW-DF2's lattice (a = 3.608 Å), and is 6.2 Å thick, with its lowest 50% of atoms held. In rev-vdW-DF2's tests of this slab with Cl, CO and an adatom, a finer k-mesh than the energies' moved an energy of adsorption by up to 0.02 eV (1.4%), a wider cell (where the site was the same) by 0.03 eV (2.2%), and more held layers by 0.04 eV (3.0%), where the percentages are of those energies' mean size.", "method": "Plane-wave PAW DFT. rev-vdW-DF2 made the structures and vibrations, from starts that learned potentials proposed, and r²SCAN+rVV10, optB88-vdW and RPBE are single points on those structures. optB88-vdW is close kin to rev-vdW-DF2, so their agreement shows little, and RPBE has no dispersion, so it binds large fragments too weakly. A star marks what is adsorbed. Each fragment is alone in its cell on a clean face, where a film that grows is crowded and rough. Energies are electronic, with no zero-point energy unless they say so. The slab is Cu100, with its lowest 50 atoms held, in a cell of 1.41 nm² by 25 Å, with a dipole correction. Its k-mesh is 2×2 shifted for structures and 3×3 shifted for energies, which are extrapolated from a Gaussian smearing of 0.2 eV. Each energy had a search for lower electronic states. rev-vdW-DF2's also tested for a magnet, and the other methods have spin only where it found one. Free molecules and solids were relaxed in rev-vdW-DF2 too, in cells and meshes of their own, and each method has one cutoff for them and the slab. Atoms count as bonded within 1.22 times the sum of their covalent radii plus 0.1 Å, and hollows of different stacking aren't told apart. Wavenumbers are with the slab held still, so by the reduced mass the stretch of a bond to one of its atoms is too low, by up to about half where that atom is much the lighter.", "search": "The learned potential PET-MAD relaxed 112 starts, which were made by bringing the free molecule down onto the face, and as that could put its centre on the slab, 72 more that were docked. It then tried 96 changes to the lowest. Another learned potential relaxed 144 more starts. DFT relaxed 4 of the proposed structures.", "known_errors": ["Against 9 binding energies of H, O and small molecules on Ru, Rh and Ir, derived from measurements, the mean absolute error was 0.33 eV (29% of the mean size) in rev-vdW-DF2, 0.49 (43%) in r²SCAN+rVV10, 0.33 (29%) in optB88-vdW and 0.29 (25%) in RPBE. In rev-vdW-DF2, all of them were too strong. RPBE's error is mostly that of NH₃ and two alkanes, which it binds too weakly or not at all. In rev-vdW-DF2, 7 differences between them of over 0.2 eV (0.61 on average) were 25% off, and 100% had the right sign. So rev-vdW-DF2 missed our pass mark (0.2 eV and 25%, with differences under 50% off and 85% right in sign). Trends between faces are barely tested. No measured case had a halogen, a precursor or a large ligand, or was on Mo or a compound.", "A random 75 early fragments were searched again, about three times as hard and from another seed. In rev-vdW-DF2 that found a state over 0.1 eV lower (3% of a mean formation energy) in 6 of them, by at most 0.8 eV. The larger ones among them had had about 50 to 65 starts on PET-MAD, where later ones have 112."], "first_starts_that_became_something_else_on_PET-MAD": {"SiH2N(C(CH3)(NCH(CH3)2))(CH(CH3)2)* + H*": 10}, "adsorption_energy_eV": {"reaction": "SiH3N(C(CH3)(NCH(CH3)2))(CH(CH3)2)(g) → SiH3N(C(CH3)(NCH(CH3)2))(CH(CH3)2)*", "rev-vdW-DF2": -0.9, "r²SCAN+rVV10": -1.52, "optB88-vdW": -0.89, "RPBE": 1.3, "range": "2.82 eV, 245% of their mean size (0.63 eV without RPBE)", "signs": "differ, but only by RPBE's"}, "formation_energy_eV": {"reaction": "8 CH4(g) + 2 NH3(g) + SiH4(g) → SiH3N(C(CH3)(NCH(CH3)2))(CH(CH3)2)* + 11 H2(g)", "rev-vdW-DF2": 5.58, "r²SCAN+rVV10": 5.87, "optB88-vdW": 5.47, "RPBE": 9.61, "range": "4.14 eV, 62% of their mean size (0.40 eV without RPBE)", "signs": "agree"}, "desorption": {"about": "Whole, by detailed balance with an ideal gas, assuming that every collision sticks with no barrier, on 15 sites a nm². It may react sooner. The adsorbate's atoms vibrate harmonically on a rigid slab, with imaginary modes and those under 50 cm⁻¹ raised to that, which understates the entropy of what is loosely bound.", "°C": [200, 300, 400], "rev-vdW-DF2_zero_point_change_on_adsorbing_eV": -0.06, "free_energy_of_adsorption_at_10_Pa_eV": {"rev-vdW-DF2": [0.57, 0.88, 1.19], "r²SCAN+rVV10": [-0.06, 0.25, 0.56], "optB88-vdW": [0.57, 0.88, 1.19]}, "log10_rate_constant_per_s": {"rev-vdW-DF2": [9.8, 11.5, 12.6], "r²SCAN+rVV10": [3.1, 6.0, 7.9], "optB88-vdW": [9.9, 11.5, 12.6], "range": [6.8, 5.5, 4.7]}, "unbound_at_this_structure_or_too_weakly_bound_for_a_rate_in": ["RPBE"]}, "in_rev-vdW-DF2": {"bonded": "N to 1 Cu; Si to 3 Cu; H to 1 Cu (×2)", "bonds_to_the_slab_Å": {"N6–Cu(s)": [2.09], "Si18–Cu(s)": [2.34, 2.35, 2.85], "H19–Cu(s)": [1.66], "H21–Cu(s)": [1.65]}, "own_bonds_Å": {"C1–C5": 1.51, "C5–N6": 1.29, "N6–C7": 1.49, "C7–C9": 1.53, "C7–C13": 1.53, "C5–N17": 1.42, "N17–Si18": 1.81, "Si18–H19": 1.65, "Si18–H20": 1.5, "Si18–H21": 1.65, "N17–C22": 1.51, "C22–C24": 1.53, "C22–C28": 1.53}, "bader_charge_e": -0.09, "bader_charges_e": {"C1": 0.02, "C5": 0.97, "N6": -1.1, "C7": 0.31, "C9": 0.02, "C13": 0.02, "N17": -1.36, "Si18": 2.27, "C22": 0.3, "C24": 0.01, "C28": 0.02}, "work_function_eV": {"clean": 5.04, "with_it": 3.73}, "d_band_centre_of_the_bonded_atoms_when_clean_eV": -2.45, "largest_move_of_a_slab_atom_Å": 0.23, "wavenumbers_cm-1": "45 56 61 66 77 110 112 125 140 153 173 182 192 208 225 242 249 269 290 314 349 369 402 432 456 493 534 545 578 592 705 716 728 763 819 858 895 901 909 928 933 969 995 1020 1104 1112 1117 1123 1146 1149 1155 1201 1222 1286 1294 1318 1325 1344 1348 1351 1358 1370 1372 1412 1413 1421 1422 1429 1436 1441 1443 1448 1450 1460 1571 2086 2729 2813 2914 2933 2938 2948 2954 2986 2997 2998 3007 3011 3016 3022 3024 3045 3121", "poses_and_their_eV_above_it_on_the_structures_mesh": [["N to 1 Cu; Si to 3 Cu; H to 1 Cu (×2)", 0.0], ["N to 1 Cu; Si to 3 Cu; H to 1 Cu (×2)", 0.08], ["N to 1 Cu (×2); Si to 3 Cu; H to 1 Cu (×2)", 0.12]], "structure_Å": "C1 0.00 0.00 4.60; H2 1.01 0.29 4.92; H3 -0.72 0.72 5.00; H4 -0.21 -0.98 5.04; C5 -0.02 -0.08 3.09; N6 -0.67 0.72 2.31; C7 -1.48 1.85 2.85; H8 -1.84 2.36 1.92; C9 -0.67 2.93 3.57; H10 0.22 3.19 2.98; H11 -1.29 3.83 3.66; H12 -0.35 2.65 4.58; C13 -2.77 1.39 3.54; H14 -3.30 0.67 2.90; H15 -2.60 0.93 4.52; H16 -3.43 2.26 3.68; N17 0.85 -1.04 2.51; Si18 2.44 -0.34 1.97; H19 3.19 -1.78 1.67; H20 3.28 0.06 3.14; H21 1.87 1.17 1.64; C22 0.89 -2.44 3.08; H23 1.32 -3.02 2.24; C24 -0.51 -3.00 3.31; H25 -1.16 -2.79 2.44; H26 -0.45 -4.09 3.42; H27 -1.00 -2.60 4.21; C28 1.82 -2.67 4.27; H29 1.93 -3.75 4.42; H30 1.45 -2.24 5.21; H31 2.83 -2.27 4.08; Cu(s) -0.64 0.78 0.22; Cu(s) 0.62 -1.41 0.05; Cu(s) 3.26 -1.43 0.05; Cu(s) 1.99 0.88 0.02"}, "run_times": ["a search for a fragment's poses with the learned potential PET-MAD (131 atoms): 4,532 s on 16 vCPUs (Intel Xeon).", "relaxations with a learned potential, and not DFT (131 atoms): 48 s on one shared H100.", "rev-vdW-DF2 relaxation of a slab, 5 runs (100 to 131 atoms): 52 to 688 s each on 16 vCPUs (AMD EPYC).", "rev-vdW-DF2 single point on a slab, with a search for lower electronic states, 3 runs (100 to 131 atoms): 39 to 812 s each on 16 vCPUs (AMD EPYC, Intel Xeon).", "r²SCAN+rVV10 single point on a slab, with a search for lower electronic states, 2 runs (100 to 131 atoms): 264 to 604 s each on 16 vCPUs (AMD EPYC).", "optB88-vdW single point on a slab, with a search for lower electronic states, 2 runs (100 to 131 atoms): 194 to 332 s each on 16 vCPUs (Intel Xeon).", "RPBE single point on a slab, with a search for lower electronic states, 2 runs (100 to 131 atoms): 118 to 195 s each on 16 vCPUs (Intel Xeon).", "rev-vdW-DF2 force constants of an adsorbate by finite differences in the DFT code, 6 runs (131 atoms): 1,137 to 4,154 s each on 16 vCPUs (AMD EPYC, Intel Xeon)."]}